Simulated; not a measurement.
{"formula": "Mn2CoRh9", "space_group": "P4/mmm", "property": "orbital make-up of the electronic states", "method": {"name": "r²SCAN, with Löwdin's projections of the states", "program": "our DFT code", "known_error": "In our tests on 61 crystals, our DFT code and VASP agreed within 0.05 eV on a centre and 1 point on a share nine times in ten, but another choice of orbitals often changes a share by 10 to 60% of itself, and typically moves a centre by 0.1 eV, or by 0.3 for an early metal's d and 0.7 for a metal's p."}, "notes": ["Our DFT code projects the states on free atoms' orbitals, made orthogonal by Löwdin's method, and our own script averages over energy, so counts and shares are approximate.", "A shell's centre is the mean energy of the middle 80% of its filled states, over all its element's atoms, and its marks are the means around their 10% and 90% points. Its count includes its share of the bonds, so a formally empty shell has one too.", "Energies are from the Fermi level, and states are counted down to −12 eV. A shell may have gaps between its marks, so its centre is a mean and needn't be a level. Weight in a distant band can pull a mark far out, and the centre too.", "Densities of states are of both spins, and are converged to about 5%, except beside narrow peaks and in dips. Those at the Fermi level are averaged over about 0.1 eV, so beside a steep edge they take in its tail.", "The rest of the states lies in shells that aren't named, such as most elements' outer s, or in no orbital, as between the atoms. Most metals' empty p shells aren't projected on, so their neighbours' counts and shares take in part of that weight.", "The remaining notes are on the crystal's structure and ground state.", "r²SCAN puts the magnetic metals Cr, Fe and Co too low in energy beside many of their compounds, so one that has been made can seem unstable, most of all where that element is among its competing phases.", "r²SCAN can give a metal moments that are too large, or that the real one lacks, and can choose the wrong order."], "structure": {"cell": {"a": 3.781, "c": 11.368}, "sites": [["Mn", "2g", 0, 0, 0.3314], ["Co", "1a", 0, 0, 0], ["Rh", "1c", 0.5, 0.5, 0], ["Rh", "2e", 0, 0.5, 0.5], ["Rh", "2h", 0.5, 0.5, 0.3323], ["Rh", "4i", 0, 0.5, 0.1623]], "relaxed_in": "r²SCAN", "starting_structure": "a calculated one from the Alexandria database"}, "values": {"filled_shells": {"Mn 3d": {"electrons_per_atom": 5.5, "centre_eV": -2.9, "lower_mark_eV": -5.0, "upper_mark_eV": -0.9}, "Co 3d": {"electrons_per_atom": 7.5, "centre_eV": -3.05, "lower_mark_eV": -5.2, "upper_mark_eV": -0.8}, "Rh 4d": {"electrons_per_atom": 8.3, "centre_eV": -2.91, "lower_mark_eV": -5.2, "upper_mark_eV": -0.7}}, "states_at_the_fermi_level_per_eV_per_atom": 0.98, "mean_states_per_eV_per_atom_in_ranges_from_the_fermi_level": {"−1.5 to 0 eV": 1.37, "−0.3 to 0 eV": 1.05, "0 to 0.3 eV": 0.94, "0 to 1.5 eV": 0.87}, "shares_at_the_fermi_level_percent": {"Rh 4d": 75, "Mn 3d": 9, "Co 3d": 7, "the rest": 9}, "states_at_the_fermi_level_per_eV_per_atom_of_its_element": {"Mn 3d": 0.5, "Co 3d": 0.87, "Rh 4d": 0.98}}, "ground_state": {"method": "r²SCAN", "program": "our DFT code", "energy_above_hull_meV_per_atom": 20, "magnetic_order": "antiferromagnetic"}, "notes_on_the_results": {"notes": ["Within 1.5 eV of the Fermi level the density of states, per eV and atom and averaged over about 0.1 eV, is highest (1.67) at −1.35 eV. Within 1.5 eV of the Fermi level it is lowest (0.30) at the upper end of that range."]}, "run_times": {"this_property": ["Our DFT code, r²SCAN single point with density of states (24 atoms, 243 k-points, 867-point k-mesh for the density of states, spin-polarised): 83 s on 16 vCPUs (AMD EPYC)."]}}